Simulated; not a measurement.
{"fragment": "CF3CHO", "formula": "C2HOF3", "face": "Ir(100)", "about": "Part of a network of reactions for the thermal atomic layer deposition of Ir on itself. The slab was cut from the crystal at rev-vdW-DF2's lattice (a = 3.859 Å), and is 7.7 Å thick, with its lowest 60% of atoms held. In rev-vdW-DF2 its surface energy is 22% above that of the lowest face that was tried, (111). In rev-vdW-DF2's tests of this slab with Cl, CO and an adatom, a finer k-mesh than the energies' moved an energy of adsorption by up to 0.009 eV (0.5%), a wider cell (where the site was the same) by 0.02 eV (0.9%), and more held layers by 0.06 eV (3.3%), where the percentages are of those energies' mean size. This face is as it was cut. A real clean Ir(100) takes on a denser, nearly hexagonal top layer, which many adsorbates undo, and which wasn't calculated.", "method": "Plane-wave PAW DFT. rev-vdW-DF2 made the structures and vibrations, from starts that learned potentials proposed, and r²SCAN+rVV10, optB88-vdW and RPBE are single points on those structures. optB88-vdW is close kin to rev-vdW-DF2, so their agreement shows little, and RPBE has no dispersion, so it binds large fragments too weakly. A star marks what is adsorbed. Each fragment is alone in its cell on a clean face, where a film that grows is crowded and rough. Energies are electronic, with no zero-point energy unless they say so. The slab is Ir80, with its lowest 48 atoms held, in a cell of 1.19 nm² by 25 Å, with a dipole correction. Its k-mesh is 2×2 shifted for structures and 3×3 shifted for energies, which are extrapolated from a Gaussian smearing of 0.2 eV. Each energy had a search for lower electronic states. rev-vdW-DF2's also tested for a magnet, and the other methods have spin only where it found one. Free molecules and solids were relaxed in rev-vdW-DF2 too, in cells and meshes of their own, and each method has one cutoff for them and the slab. Atoms count as bonded within 1.22 times the sum of their covalent radii plus 0.1 Å, and hollows of different stacking aren't told apart. Wavenumbers are with the slab held still, so by the reduced mass the stretch of a bond to one of its atoms is too low, by up to about half where that atom is much the lighter.", "search": "The learned potential PET-MAD relaxed 112 starts, which were made by docking it at random sites. It then tried 96 changes to the lowest. Another learned potential relaxed 144 more starts. DFT relaxed 5 of the proposed structures.", "known_errors": ["Against 9 binding energies of H, O and small molecules on Ru, Rh and Ir, derived from measurements, the mean absolute error was 0.33 eV (29% of the mean size) in rev-vdW-DF2, 0.49 (43%) in r²SCAN+rVV10, 0.33 (29%) in optB88-vdW and 0.29 (25%) in RPBE. In rev-vdW-DF2, all of them were too strong. RPBE's error is mostly that of NH₃ and two alkanes, which it binds too weakly or not at all. In rev-vdW-DF2, 7 differences between them of over 0.2 eV (0.61 on average) were 25% off, and 100% had the right sign. So rev-vdW-DF2 missed our pass mark (0.2 eV and 25%, with differences under 50% off and 85% right in sign). Trends between faces are barely tested. No measured case had a halogen, a precursor or a large ligand, or was on Mo or a compound.", "A random 75 early fragments were searched again, about three times as hard and from another seed. In rev-vdW-DF2 that found a state over 0.1 eV lower (3% of a mean formation energy) in 6 of them, by at most 0.8 eV. The larger ones among them had had about 50 to 65 starts on PET-MAD, where later ones have 112."], "first_starts_that_became_something_else_on_PET-MAD": {"CF3CO* + H*": 2, "CF3* + HCO*": 1, "CF2CHO* + F*": 1, "CFCHO* + 2 F*": 1}, "adsorption_energy_eV": {"reaction": "CF3CHO(g) → CF3CHO*", "rev-vdW-DF2": -1.42, "r²SCAN+rVV10": -1.83, "optB88-vdW": -1.38, "RPBE": -0.3, "range": "1.53 eV, 124% of their mean size (0.45 eV without RPBE)", "signs": "agree"}, "formation_energy_eV": {"reaction": "H2O(g) + 2 CH4(g) + 3 HF(g) → CF3CHO* + 6 H2(g)", "rev-vdW-DF2": 3.38, "r²SCAN+rVV10": 3.34, "optB88-vdW": 3.3, "RPBE": 5.01, "range": "1.71 eV, 46% of their mean size (0.08 eV without RPBE)", "signs": "agree"}, "desorption": {"about": "Whole, by detailed balance with an ideal gas, assuming that every collision sticks with no barrier, on 15 sites a nm². It may react sooner. The adsorbate's atoms vibrate harmonically on a rigid slab, with imaginary modes and those under 50 cm⁻¹ raised to that, which understates the entropy of what is loosely bound.", "°C": [200, 300, 400], "rev-vdW-DF2_zero_point_change_on_adsorbing_eV": -0.03, "free_energy_of_adsorption_at_10_Pa_eV": {"rev-vdW-DF2": [-0.06, 0.23, 0.52], "r²SCAN+rVV10": [-0.47, -0.18, 0.11], "optB88-vdW": [-0.01, 0.28, 0.57]}, "log10_rate_constant_per_s": {"rev-vdW-DF2": [3.3, 5.9, 7.7], "r²SCAN+rVV10": [-1.1, 2.3, 4.7], "optB88-vdW": [3.8, 6.3, 8.1], "range": [4.9, 4.0, 3.4]}, "unbound_at_this_structure_or_too_weakly_bound_for_a_rate_in": ["RPBE"]}, "in_rev-vdW-DF2": {"bonded": "O to 2 Ir; C to 2 Ir; H to 1 Ir", "bonds_to_the_slab_Å": {"O1–Ir(s)": [2.13, 2.16], "C2–Ir(s)": [2.11, 2.38], "H3–Ir(s)": [1.81]}, "own_bonds_Å": {"O1–C2": 1.42, "C2–H3": 1.23, "C2–C4": 1.55, "C4–F5": 1.35, "C4–F6": 1.35, "C4–F7": 1.35}, "bader_charge_e": -0.67, "bader_charges_e": {"O1": -0.91, "C2": 0.31, "H3": 0.01, "C4": 1.79, "F5": -0.61, "F6": -0.63, "F7": -0.63}, "work_function_eV": {"clean": 5.81, "with_it": 5.94}, "d_band_centre_of_the_bonded_atoms_when_clean_eV": -2.02, "largest_move_of_a_slab_atom_Å": 0.1, "wavenumbers_cm-1": "38 51 68 145 206 239 337 395 460 486 544 601 664 826 897 954 1072 1115 1147 1457 1706", "poses_and_their_eV_above_it_on_the_structures_mesh": [["O to 1 Ir; C to 1 Ir", 0.0], ["O to 2 Ir; C to 2 Ir; H to 1 Ir", 0.0], ["O to 2 Ir; C to 1 Ir", 0.18]], "structure_Å": "O1 0.00 0.00 1.55; C2 0.13 -1.41 1.62; H3 -1.01 -1.86 1.77; C4 0.64 -1.78 3.03; F5 -0.17 -1.29 3.99; F6 1.88 -1.28 3.25; F7 0.69 -3.12 3.18; Ir(s) -1.45 0.56 0.05; Ir(s) 1.40 0.56 0.05; Ir(s) -1.45 -2.25 0.06; Ir(s) 1.32 -2.17 0.06"}, "run_times": ["a search for a fragment's poses with the learned potential PET-MAD (87 atoms): 832 s on 16 vCPUs (Intel Xeon).", "relaxations with a learned potential, and not DFT (87 atoms): 14 s on one shared H100.", "rev-vdW-DF2 relaxation of a slab, 6 runs (80 to 87 atoms): 58 to 806 s each on 16 vCPUs (AMD EPYC, Intel Xeon).", "rev-vdW-DF2 single point on a slab, with a search for lower electronic states, 4 runs (80 to 87 atoms): 29 to 641 s each on 16 vCPUs (AMD EPYC).", "r²SCAN+rVV10 single point on a slab, with a search for lower electronic states, 2 runs (80 to 87 atoms): 193 to 220 s each on 16 vCPUs (AMD EPYC).", "optB88-vdW single point on a slab, with a search for lower electronic states, 2 runs (80 to 87 atoms): 49 to 111 s each on 16 vCPUs (AMD EPYC).", "RPBE single point on a slab, with a search for lower electronic states, 2 runs (80 to 87 atoms): 56 to 232 s each on 16 vCPUs (AMD EPYC, Intel Xeon).", "rev-vdW-DF2 force constants of an adsorbate by finite differences in the DFT code, 2 runs (87 atoms): 324 to 594 s each on 16 vCPUs (AMD EPYC)."]}